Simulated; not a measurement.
{"formula": "Y2RhPt3Si4", "space_group": "P-4m2", "property": "electric field gradients and quadrupole couplings", "method": {"name": "r²SCAN", "program": "dft", "known_error": "These runs use's own PAW data, which differ from the ground state's."}, "notes": ["The gradients are for atoms at rest. Vzz is the tensor's principal value of largest size. A site's number counts its element's sites in the structure's order.", "Spin–orbit coupling is left out, which can move the gradients at and beside Pt. In our tests it moved some heavy elements' by next to nothing, and Bi's in Bi₂Se₃ by over half."], "caution": "Some of these results are doubtful; see the notes after them.", "structure": {"cell": {"a": 4.093, "c": 10.063}, "sites": [["Y", "2g", 0, 0.5, 0.2513], ["Rh", "1a", 0, 0, 0], ["Pt", "1b", 0.5, 0.5, 0], ["Pt", "2g", 0, 0.5, 0.6278], ["Si", "1c", 0.5, 0.5, 0.5], ["Si", "1d", 0, 0, 0.5], ["Si", "2g", 0, 0.5, 0.8661]], "relaxed_in": "r²SCAN", "starting_structure": "a calculated one from the Alexandria database"}, "values": {"sites": {"Y": {"Vzz_1e21_V_per_m2": 3.36, "asymmetry": 0.11}, "Rh": {"Vzz_1e21_V_per_m2": -5.64, "asymmetry": 0.0}, "Pt1": {"Vzz_1e21_V_per_m2": -7.17, "asymmetry": 0.0, "Vzz_axis": "along c"}, "Pt2": {"Vzz_1e21_V_per_m2": 1.52, "asymmetry": 0.4, "Vzz_axis": "along c (towards a neighbouring Si)"}, "Si1": {"Vzz_1e21_V_per_m2": -2.39, "asymmetry": 0.0}, "Si2": {"Vzz_1e21_V_per_m2": -2.39, "asymmetry": 0.0}, "Si3": {"Vzz_1e21_V_per_m2": -1.1, "asymmetry": 0.67}}}, "ground_state": {"method": "r²SCAN", "program": "dft", "energy_above_hull_meV_per_atom": 0, "magnetic_order": "none"}, "notes_on_the_results": {"notes": ["At Pt2, a coarser mesh of k-points changes the gradient by 17%.", "By Löwdin's projections in the DFT code, Pt1's d orbitals hold 8.92 electrons, and dxy + dx²−y² − (dxz + dyz)/2 − dz² is −0.06, with z along the axis of Vzz; Pt2's d orbitals hold 8.93 electrons, and dxy + dx²−y² − (dxz + dyz)/2 − dz² is −0.03, with z along the axis of Vzz. These counts move charge from anions to cations, so they compare only between sites with like neighbours, and to about 0.03 electron. A positive imbalance makes Vzz more positive, but uneven p orbitals, which aren't counted, often outweigh it.", "The gradient at Pt1 and Pt2 is what is left of large parts that cancel.", "At Y, Rh, Si1, Si2 and Si3, a coarser mesh of k-points may change the gradient by up to a quarter, or by 0.04 × 10²¹ V/m² where it is small.", "We haven't compared a gradient at Pt1 and Pt2 with measurement, so the known error doesn't cover it."]}, "run_times": {"this_property": ["r²SCAN single point with electric field gradients (10 atoms, 2,312 k-points): 2.2 min on 4 vCPUs (Intel Xeon).", "r²SCAN single point with electric field gradients on a coarser k-mesh as a check (10 atoms, 1,152 k-points): 42 s on 4 vCPUs (Intel Xeon).", "r²SCAN single point (10 atoms, 576 k-points): 40 s on 4 vCPUs (AMD EPYC).", "Together these used 14 vCPU-minutes."]}}